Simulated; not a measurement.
{"material": "amorphous Hf₅₈Zr₄₂ oxide", "nominal_atomic_percent": {"Hf": 19.33, "O": 66.67, "Zr": 14.0}, "how_its_cells_were_made": "The learned potential PET-MAD-S 1.6 cooled 6 melts of about 100 atoms (starting temperature 4000 to 4500 K) at 88 to 99 K/ps, with its pressure corrected to DFT's, to 45% of their starting temperature, and then to 300 K in a few ps. VASP, in r²SCAN+rVV10 without spin, then relaxed each glass's atoms and volume at 0 K. Springs kept the hot anions from pairing. So fast a quench leaves more disorder than a real glass has, and the composition may really crystallise or unmix.", "cell": "Number 1 of 6. One cell's values scatter about the glass's.", "atoms_in_the_cell": {"Hf": 19, "O": 66, "Zr": 14}, "structure": {"method": "A learned potential's quench, last relaxed in r²SCAN+rVV10 by our DFT code.", "cubic_cell_side_angstrom": 10.636, "positions_angstrom": {"Hf": [[7.97, 8.3, 7.82], [9.48, 10.04, 5.18], [5.44, 2.88, 7.13], [7.65, 5.13, 8.74], [10.59, 10.42, 9.06], [7.73, 4.5, 5.06], [4.57, 3.4, 10.25], [2.37, 8.51, 4.71], [10.21, 1.51, 1.74], [0.23, 3.56, 9.66], [3.55, 6.29, 1.88], [4.83, 1.09, 1.78], [6.33, 7.04, 3.09], [2.33, 1.77, 7.82], [5.6, 10.64, 8.51], [7.42, 1.99, 10.51], [5.48, 10.21, 5.15], [10.33, 6.96, 9.9], [0.07, 6.69, 6.56]], "O": [[4.01, 5.63, 5.77], [4.67, 4.37, 8.4], [0.02, 10.5, 0.52], [6.74, 8.85, 1.67], [6.7, 6.74, 7.83], [6.61, 6.12, 5.05], [3.88, 6.86, 8.02], [5.97, 0.41, 10.6], [1.32, 5.07, 6.18], [10.54, 5.74, 2.57], [9.54, 5.33, 5.31], [3.56, 7.54, 3.44], [5.4, 6.81, 1.17], [3.12, 7.76, 0.48], [9.32, 8.78, 9.25], [5.91, 2.67, 1.15], [0.08, 3.36, 2.59], [4.36, 1.84, 8.78], [3.48, 10.36, 4.33], [3.84, 2.36, 3.08], [3.45, 1.99, 0.58], [6.37, 9.3, 7.05], [1.26, 8.58, 2.51], [6.86, 8.95, 9.62], [7.55, 0.27, 5.3], [1.23, 6.45, 8.42], [9.27, 6.48, 8.14], [3.88, 8.69, 6.18], [3.51, 3.17, 6.46], [0.26, 5.23, 0.12], [9.66, 0.98, 3.69], [8.12, 6.34, 2.73], [4.93, 0.81, 6.68], [0.96, 2.42, 0.41], [8.01, 3.63, 3.17], [8.81, 8.94, 3.67], [9.51, 0.01, 7.22], [0.83, 9.93, 4.69], [5.89, 8.37, 4.55], [6.98, 1.66, 8.2], [8.45, 5.8, 10.52], [9.11, 3.0, 0.49], [7.11, 4.13, 7.02], [8.15, 0.86, 1.65], [5.92, 0.65, 3.43], [1.1, 8.62, 9.84], [8.68, 2.61, 5.56], [1.4, 1.39, 6.21], [4.23, 9.35, 9.16], [2.04, 3.62, 8.73], [3.33, 4.56, 0.67], [5.04, 5.31, 3.12], [5.86, 3.16, 5.03], [1.41, 8.26, 6.66], [0.78, 7.03, 4.56], [6.64, 3.76, 9.79], [1.91, 3.08, 4.27], [9.23, 8.22, 6.23], [3.91, 9.96, 1.38], [1.96, 10.52, 8.5], [1.52, 0.93, 2.35], [0.19, 1.79, 8.5], [9.62, 8.01, 0.98], [9.18, 3.72, 8.5], [2.45, 4.99, 3.05], [8.69, 0.58, 9.74]], "Zr": [[7.7, 1.63, 3.76], [2.57, 8.36, 8.31], [8.24, 9.55, 0.5], [10.07, 7.66, 2.96], [1.98, 1.02, 4.36], [0.67, 4.73, 4.2], [5.26, 7.16, 6.32], [1.92, 9.51, 1.01], [2.22, 3.11, 1.9], [8.86, 1.96, 7.4], [5.13, 8.65, 0.32], [4.06, 4.02, 4.4], [9.06, 4.79, 1.64], [2.91, 5.12, 7.52]]}}, "density": {"method": "The volume that VASP's r²SCAN+rVV10 gave after the learned potential's quench.", "known_error": "It was 4% from the measured density (root mean square) in 45 oxide glasses and dense films.", "g_per_cm3": 7.9}, "thermal_conductivity": {"method": "Calculated by the harmonic theory of Allen and Feldman, in r²SCAN+rVV10 without spin, by our plane-wave PAW DFT code. That relaxed the cell's atoms again at its volume, to 0.003 eV/Å, and found its force constants by perturbation theory, at 500 eV and Γ. They were interpolated to 4×4×4 wavevectors, with the long-ranged forces of the Born charges. A mode's diffusivity sums its couplings to the others by the heat flux, and we gave that sum's delta function a Gaussian's standard deviation of 1.2 meV, which is four spacings of the lower half of the modes. The modes have Bose–Einstein statistics, and the structure is frozen at every temperature. Anharmonicity, the long free paths of sound waves, any electrons' heat and a film's interfaces are left out.", "known_error": "It usually reads low, and it failed its check on films. For about 55 bulk oxide glasses at room temperature, it gave a median 0.8 of the measured value, and 0.65 to 1.1 for eight in ten. About a quarter of those were measured as diffusivities, which we multiplied by our own heat capacities. For 19 oxide and nitride films the median was 0.8 too, but that range was 0.5 to 1.6, and it predicted the changes between one laboratory's films no better than assuming none. In–Zn and In–Ga–Zn oxides read 0.45 to 0.75, and no oxide of Hf or Zr could be checked. Other temperatures are nearly unchecked, and the cold values can be much lower still, as Si₃N₄'s was at 100 K.", "at_300_k_w_per_m_k": 0.918, "along_x_y_and_z_at_300_k_w_per_m_k": [0.912, 0.931, 0.912], "by_temperature_w_per_m_k": {"100 K": 0.437, "150 K": 0.618, "200 K": 0.753, "250 K": 0.85, "300 K": 0.918, "400 K": 1.0, "500 K": 1.05, "600 K": 1.08}}, "dielectric_response": {"method": "Perturbation theory in r²SCAN+rVV10 by our DFT code, on a shifted 2×2×2 mesh, with the ions' part from the harmonic modes at Γ. One soft mode can dominate that part in a cell.", "known_error": "These weren't themselves checked against measurements. In 356 oxide cells both constants were a median 2% above those of a method in VASP, whose static constant erred by about 25% against measured oxides. That one was 1.6 to 1.8 times too high for five of nine films with much La or Zr, and only 0.4 to 0.6 of the four highest measured constants, those of Nb₂O₅, SrTa₂O₆, LaLuO₃ and a bismuth borate.", "electronic_dielectric_constant": 4.59, "static_dielectric_constant": 21.0, "mean_born_charges_e": {"Hf": 5.06, "O": -2.53, "Zr": 5.07}}, "run_times": ["r²SCAN+rVV10 relaxation, perturbation theory with a field and Allen–Feldman sums in our DFT code (99 atoms): 669 s on 16 vCPUs (AMD EPYC)."]}